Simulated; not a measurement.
{"series": "Core levels after adsorption of O on NHx-ended nitrides", "what_changes": "the nitride", "about": "These values are gathered from the members' own records, and the series may have further members that aren't given here. A pair of members is compared in the methods that have both. The methods disagree on it if two put it in opposite orders, each by more than any stated margin, and it's otherwise too close to tell if one is within that margin. Signs are counted likewise. A percentage is null where the mean size is within the margin. Agreement between methods doesn't show that they're right.", "quantities": [{"quantity": "shift from the substrate's own line, of a surface atom that the species has changed, in eV", "methods_and_checks": ["Plane-wave PAW DFT in VASP 6.6.1, as the difference of total energies with and without a core hole, corrected on a surface for the hole's periodic images. Each functional takes the same structure, which r²SCAN+rVV10 in our DFT code relaxed, mostly from a learned potential's proposal. Each element's binding energies are tied to one measured line, so the functionals' agreement on their size shows little, and it's their changes between members that test them. The runs have a frozen core, and on our test molecules r²SCAN's 2p shifts of Al, Si, P and S were on average 6 to 7% larger than all-electron PySCF's, by up to 0.6 eV, and some metals' were off by as large a share or more. A small shift whose initial- and final-state parts nearly cancel can be off by a larger one. A member with unlike atoms of an element gives the sort that its note names. Unless the quantity names an element, that atom can be of another element from one member to the next, as the one that binds comes first. Outside metals each face has its own zero, its vacuum level, so a change of binding energy between faces includes that of their potentials, and spectra wouldn't show it as it stands. Members can differ in their site and coverage, and their own records have the known errors."], "members": [{"member": "β-Si₃N₄(0001) with 6.0 NH₂ and 6.0 NH per nm²", "note": "1s of surface N bonded to 2 H and Si, and to O of the species; its sort is unchecked against measurements", "r²SCAN": 5.15, "HSE06": 5.15, "PBEsol": 4.99}, {"member": "TiN(111), with a full layer of NH in the places of the next N", "note": "2p3/2 of surface Ti bonded to 3 N, and to O of the species; its sort is unchecked against measurements", "r²SCAN": 0.47, "RPBE": 0.3, "PBEsol": 0.21}], "agreement": {"margin": 0.1, "all methods": {"on_each_member's_sign": {"agree": 2, "disagree": 0}, "on_each_pair's_order": {"agree": 1, "disagree": 0}}, "PBEsol against r²SCAN": {"on_each_member's_sign": {"agree": 2, "disagree": 0}, "on_each_pair's_order": {"agree": 1, "disagree": 0}, "mean_difference": -0.21, "mean_absolute_difference_as_percent_of_the_mean_size": 7.5, "mean_absolute_difference_in_changes_between_members_as_percent_of_their_mean_size": 2.1}}}]}